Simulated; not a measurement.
{"formula": "PdCuSn", "space_group": "I4mm", "property": "orbital make-up of the electronic states", "method": {"name": "r²SCAN, with Löwdin's projections of the states", "program": "our DFT code", "known_error": "In our tests on 61 crystals, our DFT code and VASP agreed within 0.05 eV on a centre and 1 point on a share nine times in ten, but another choice of orbitals often changes a share by 10 to 60% of itself, and typically moves a centre by 0.1 eV, or by 0.3 for an early metal's d and 0.7 for a metal's p."}, "notes": ["Our DFT code projects the states on free atoms' orbitals, made orthogonal by Löwdin's method, and our own script averages over energy, so counts and shares are approximate.", "A shell's centre is the mean energy of the middle 80% of its filled states, over all its element's atoms, and its marks are the means around their 10% and 90% points. Its count includes its share of the bonds, so a formally empty shell has one too.", "Energies are from the Fermi level, and states are counted down to −12 eV, or −17 for Sn 5s and Sn 5p. A shell may have gaps between its marks, so its centre is a mean and needn't be a level. Weight in a distant band can pull a mark far out, and the centre too.", "Densities of states are of both spins, and are converged to about 5%, except beside narrow peaks and in dips. Those at the Fermi level are averaged over about 0.1 eV, so beside a steep edge they take in its tail.", "The rest of the states lies in shells that aren't named, such as most elements' outer s, or in no orbital, as between the atoms. Most metals' empty p shells aren't projected on, so their neighbours' counts and shares take in part of that weight.", "These states are calculated without spin–orbit coupling, which would split Sn 5p."], "values": {"filled_shells": {"Pd 4d": {"electrons_per_atom": 9.4, "centre_eV": -3.37, "lower_mark_eV": -5.1, "upper_mark_eV": -1.8}, "Cu 3d": {"electrons_per_atom": 9.8, "centre_eV": -2.95, "lower_mark_eV": -4.2, "upper_mark_eV": -2.0}, "Sn 5s": {"electrons_per_atom": 1.5, "centre_eV": -7.72, "lower_mark_eV": -10.3, "upper_mark_eV": -1.2}, "Sn 5p": {"electrons_per_atom": 2.8, "centre_eV": -3.93, "lower_mark_eV": -7.1, "upper_mark_eV": -0.7}}, "states_at_the_fermi_level_per_eV_per_atom": 0.28, "mean_states_per_eV_per_atom_in_ranges_from_the_fermi_level": {"−1.5 to 0 eV": 0.43, "−0.3 to 0 eV": 0.32, "0 to 0.3 eV": 0.28, "0 to 1.5 eV": 0.27}, "shares_at_the_fermi_level_percent": {"Sn 5p": 43, "Pd 4d": 18, "Cu 3d": 11, "Sn 5s": 10, "the rest": 18}, "states_at_the_fermi_level_per_eV_per_atom_of_its_element": {"Pd 4d": 0.15, "Cu 3d": 0.094, "Sn 5s": 0.087, "Sn 5p": 0.37}}, "structure": {"cell": {"a": 3.412, "c": 8.282}, "sites": [["Pd", "2a", 0, 0, 0], ["Cu", "2a", 0, 0, 0.3421], ["Sn", "2a", 0, 0, 0.6702]], "relaxed_in": "r²SCAN", "starting_structure": "a calculated one from the Alexandria database"}, "ground_state": {"method": "r²SCAN", "program": "our DFT code", "energy_above_hull_meV_per_atom": 113, "magnetic_order": "none"}, "notes_on_the_results": {"notes": ["Within 1.5 eV of the Fermi level the density of states, per eV and atom and averaged over about 0.1 eV, is highest (0.62) at the lower end of that range. Within 1.5 eV of the Fermi level it is lowest (0.23) at the upper end of that range."]}, "run_times": {"this_property": ["Our DFT code, r²SCAN single point with density of states (3 atoms, 11×11×11 k-mesh, 21×21×21 k-mesh for the density of states): 55 s on 4 vCPUs (Intel Xeon)."]}}